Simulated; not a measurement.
{"material": "amorphous Y₀.₈Hf₀.₂O₁.₁₆N₀.₂₉ on GaN", "family": "amorphous insulators on GaN and silicon carbide", "design": {"channel": "GaN", "host": "Y", "guest": "Hf", "share": 0.2, "nitrogen": 0.2}, "what": "one periodic stack of partly crystallised Y₀.₈Hf₀.₂O₁.₁₆N₀.₂₉ and GaN(0001), with two interfaces", "formula": "Ga120Hf9Y34H18N134O57", "method": "Quenched from the melt with the learned potential PET-MAD, and partly relaxed in r²SCAN with the channel's inner planes held. The barriers use this stack's line-up, HSE06 edges for the channel, and dielectric-dependent PBE0 edges for the vibrating glass. The channel is two mirrored halves, whose backs are capped with hydrogen and face each other across a gap.", "check_against_measurements": {"summary": "Barriers for holes were compared with 18 photoemission values from three groups, mostly of simple oxides on GaN. A change of insulator within one group's values was 0.63 eV off, against 1.03 eV for predicting no change, but among the metal oxides alone it was hardly better than predicting no change. Barriers for electrons failed the same check (1.6 eV off, no better than no change), and oxynitrides, the interface's own dipole and the other properties are unchecked.", "properties": {"barrier for holes": {"bar": "missed, with an error in a change of 0.63 eV, where 0.5 was allowed and predicting no change gives 1.03", "least_change_taken_as_resolved": "0.65 eV"}}, "failed": {"barrier for electrons": "an error in a change of 1.63 eV, against a bar of 0.50 and 1.60 for predicting no change"}}, "known_limit": "Against 12 measured cases on GaN and SiC, ten of this method's conduction edges were within about 0.8 eV, as often high as low. MgO's was about 3 eV too low, and that of an oxide of Al and Ti 1.5 eV too high. So a change in the barrier for electrons between insulators was no better than predicting none.", "caveats": ["By our own rule, a cell is partly crystallised if its cations' strongest Bragg peak is over half a perfect crystal's. Glassy ones have 0.15 to 0.4 of it, and some lie between.", "The hybrid's gaps of these glasses can miss those of real films by about 2 eV either way. Silica's is 9.9 eV against a measured 8.9 (Afanas'ev and Stesmans, 2000), and MgO's barriers on GaN are 2.3 eV for holes and 0.1 for electrons, against a measured 1.2 and 2.8 (Supardan and colleagues, 2019)."], "quench_ps": 13.8, "partly_crystallised": true, "strongest_bragg_peak_of_the_cations": 0.508, "barriers_ev": {"electrons": 1.669, "holes": -0.567}, "r2scan_gap_at_one_k_point_ev": 1.175, "largest_force_left_ev_angstrom": 0.253, "structure_from_learned_potential": {"lattice_angstrom": [[9.567, 5.524, 0.0], [-9.567, 5.524, 0.0], [0.0, 0.0, 47.299]], "sites_fractional": [["Ga", 0.999, 0.4989, 0.5921], ["Ga", 0.1749, 0.8357, 0.5955], ["Ga", 0.9916, 0.9859, 0.5937], ["Ga", 0.167, 0.3351, 0.596], ["Ga", 0.3317, 0.6626, 0.583], ["Ga", 0.325, 0.1668, 0.5936], ["Ga", 0.5026, 0.4966, 0.5922], ["Ga", 0.6605, 0.8353, 0.5976], ["Ga", 0.4977, 0.0036, 0.5903], ["Ga", 0.6692, 0.3249, 0.5936], ["Ga", 0.8276, 0.6576, 0.5953], ["Ga", 0.8494, 0.1683, 0.5922], ["N", 0.1668, 0.6683, 0.5788], ["N", 0.3295, 0.0023, 0.5791], ["N", 0.1567, 0.164, 0.5805], ["N", 0.3343, 0.4957, 0.5795], ["N", 0.4972, 0.8334, 0.5789], ["N", 0.5001, 0.3271, 0.5799], ["N", 0.6653, 0.6697, 0.5809], ["N", 0.829, 0.9925, 0.5798], ["N", 0.6747, 0.163, 0.5796], ["N", 0.8303, 0.4944, 0.5792], ["N", 0.0012, 0.8233, 0.581], ["N", 0.0075, 0.338, 0.5789], ["Ga", 0.164, 0.6675, 0.5371], ["Ga", 0.3316, 0.0001, 0.5381], ["Ga", 0.1646, 0.166, 0.539], ["Ga", 0.333, 0.496, 0.5372], ["Ga", 0.5032, 0.8357, 0.5372], ["Ga", 0.5002, 0.3315, 0.5385], ["Ga", 0.6674, 0.6683, 0.5393], ["Ga", 0.8327, 0.9985, 0.5387], ["Ga", 0.6689, 0.1675, 0.5381], ["Ga", 0.8323, 0.4995, 0.5384], ["Ga", 0.0, 0.8317, 0.5392], ["Ga", 0.0013, 0.3338, 0.5381], ["N", 0.0, 0.5, 0.5248], ["N", 0.1667, 0.8333, 0.5248], ["N", 0.0, 0.0, 0.5248], ["N", 0.1667, 0.3333, 0.5248], ["N", 0.3333, 0.6667, 0.5248], ["N", 0.3333, 0.1667, 0.5248], ["N", 0.5, 0.5, 0.5248], ["N", 0.6667, 0.8333, 0.5248], ["N", 0.5, 0.0, 0.5248], ["N", 0.6667, 0.3333, 0.5248], ["N", 0.8333, 0.6667, 0.5248], ["N", 0.8333, 0.1667, 0.5248], ["Ga", 0.0, 0.5, 0.4834], ["Ga", 0.1667, 0.8333, 0.4834], ["Ga", 0.0, 0.0, 0.4834], ["Ga", 0.1667, 0.3333, 0.4834], ["Ga", 0.3333, 0.6667, 0.4834], ["Ga", 0.3333, 0.1667, 0.4834], ["Ga", 0.5, 0.5, 0.4834], ["Ga", 0.6667, 0.8333, 0.4834], ["Ga", 0.5, 0.0, 0.4834], ["Ga", 0.6667, 0.3333, 0.4834], ["Ga", 0.8333, 0.6667, 0.4834], ["Ga", 0.8333, 0.1667, 0.4834], ["N", 0.1667, 0.6667, 0.4698], ["N", 0.3333, 1.0, 0.4698], ["N", 0.1667, 0.1667, 0.4698], ["N", 0.3333, 0.5, 0.4698], ["N", 0.5, 0.8333, 0.4698], ["N", 0.5, 0.3333, 0.4698], ["N", 0.6667, 0.6667, 0.4698], ["N", 0.8333, 1.0, 0.4698], ["N", 0.6667, 0.1667, 0.4698], ["N", 0.8333, 0.5, 0.4698], ["N", 0.0, 0.8333, 0.4698], ["N", 1.0, 0.3333, 0.4698], ["Ga", 0.1667, 0.6667, 0.4285], ["Ga", 0.3333, 1.0, 0.4285], ["Ga", 0.1667, 0.1667, 0.4285], ["Ga", 0.3333, 0.5, 0.4285], ["Ga", 0.5, 0.8333, 0.4285], ["Ga", 0.5, 0.3333, 0.4285], ["Ga", 0.6667, 0.6667, 0.4285], ["Ga", 0.8333, 1.0, 0.4285], ["Ga", 0.6667, 0.1667, 0.4285], ["Ga", 0.8333, 0.5, 0.4285], ["Ga", 0.0, 0.8333, 0.4285], ["Ga", 1.0, 0.3333, 0.4285], ["N", 0.0, 0.5, 0.4149], ["N", 0.1667, 0.8333, 0.4149], ["N", 0.0, 0.0, 0.4149], ["N", 0.1667, 0.3333, 0.4149], ["N", 0.3333, 0.6667, 0.4149], ["N", 0.3333, 0.1667, 0.4149], ["N", 0.5, 0.5, 0.4149], ["N", 0.6667, 0.8333, 0.4149], ["N", 0.5, 0.0, 0.4149], ["N", 0.6667, 0.3333, 0.4149], ["N", 0.8333, 0.6667, 0.4149], ["N", 0.8333, 0.1667, 0.4149], ["Ga", 0.0, 0.5, 0.3736], ["Ga", 0.1667, 0.8333, 0.3736], ["Ga", 0.0, 0.0, 0.3736], ["Ga", 0.1667, 0.3333, 0.3736], ["Ga", 0.3333, 0.6667, 0.3736], ["Ga", 0.3333, 0.1667, 0.3736], ["Ga", 0.5, 0.5, 0.3736], ["Ga", 0.6667, 0.8333, 0.3736], ["Ga", 0.5, 0.0, 0.3736], ["Ga", 0.6667, 0.3333, 0.3736], ["Ga", 0.8333, 0.6667, 0.3736], ["Ga", 0.8333, 0.1667, 0.3736], ["N", 0.1667, 0.6667, 0.36], ["N", 0.3333, 1.0, 0.36], ["N", 0.1667, 0.1667, 0.36], ["N", 0.3333, 0.5, 0.36], ["N", 0.5, 0.8333, 0.36], ["N", 0.5, 0.3333, 0.36], ["N", 0.6667, 0.6667, 0.36], ["N", 0.8333, 1.0, 0.36], ["N", 0.6667, 0.1667, 0.36], ["N", 0.8333, 0.5, 0.36], ["N", 0.0, 0.8333, 0.36], ["N", 1.0, 0.3333, 0.36], ["H", 0.3333, 1.0, 0.3385], ["H", 0.1667, 0.1667, 0.3385], ["H", 0.3333, 0.5, 0.3385], ["H", 0.5, 0.8333, 0.3385], ["H", 0.6667, 0.6667, 0.3385], ["H", 0.6667, 0.1667, 0.3385], ["H", 0.8333, 0.5, 0.3385], ["H", 0.0, 0.8333, 0.3385], ["H", 1.0, 0.3333, 0.3385], ["Ga", 0.0065, 0.5012, 0.0008], ["Ga", 0.1656, 0.8312, 0.0013], ["Ga", 0.0034, 0.0038, 0.9993], ["Ga", 0.1669, 0.3353, 0.0073], ["Ga", 0.3381, 0.6713, 0.9967], ["Ga", 0.3368, 0.1765, 0.0008], ["Ga", 0.5025, 0.503, 0.9972], ["Ga", 0.666, 0.8452, 1.0], ["Ga", 0.4873, 0.9965, 0.0023], ["Ga", 0.6693, 0.3353, 0.9993], ["Ga", 0.8328, 0.6695, 0.0068], ["Ga", 0.83, 0.1662, 0.9993], ["N", 0.1712, 0.6662, 0.0138], ["N", 0.3242, 0.0041, 0.0152], ["N", 0.1672, 0.1693, 0.0147], ["N", 0.3365, 0.503, 0.0123], ["N", 0.496, 0.8329, 0.0146], ["N", 0.5074, 0.3418, 0.0133], ["N", 0.666, 0.6729, 0.0125], ["N", 0.8375, 0.0048, 0.0132], ["N", 0.6628, 0.1666, 0.0132], ["N", 0.8371, 0.5023, 0.013], ["N", 0.9994, 0.8356, 0.0141], ["N", 0.9972, 0.331, 0.0144], ["Ga", 0.1685, 0.6669, 0.0548], ["Ga", 0.3323, 0.0007, 0.0556], ["Ga", 0.1669, 0.1654, 0.056], ["Ga", 0.3359, 0.5029, 0.0549], ["Ga", 0.4989, 0.8328, 0.0552], ["Ga", 0.5012, 0.3346, 0.0546], ["Ga", 0.6648, 0.6675, 0.0551], ["Ga", 0.8341, 0.0008, 0.0546], ["Ga", 0.666, 0.1664, 0.0547], ["Ga", 0.8336, 0.4987, 0.0555], ["Ga", 0.0017, 0.8353, 0.0558], ["Ga", 0.9981, 0.3323, 0.056], ["N", 0.0, 0.5, 0.0684], ["N", 0.1667, 0.8333, 0.0684], ["N", 0.0, 0.0, 0.0684], ["N", 0.1667, 0.3333, 0.0684], ["N", 0.3333, 0.6667, 0.0684], ["N", 0.3333, 0.1667, 0.0684], ["N", 0.5, 0.5, 0.0684], ["N", 0.6667, 0.8333, 0.0684], ["N", 0.5, 0.0, 0.0684], ["N", 0.6667, 0.3333, 0.0684], ["N", 0.8333, 0.6667, 0.0684], ["N", 0.8333, 0.1667, 0.0684], ["Ga", 0.0, 0.5, 0.1098], ["Ga", 0.1667, 0.8333, 0.1098], ["Ga", 0.0, 0.0, 0.1098], ["Ga", 0.1667, 0.3333, 0.1098], ["Ga", 0.3333, 0.6667, 0.1098], ["Ga", 0.3333, 0.1667, 0.1098], ["Ga", 0.5, 0.5, 0.1098], ["Ga", 0.6667, 0.8333, 0.1098], ["Ga", 0.5, 0.0, 0.1098], ["Ga", 0.6667, 0.3333, 0.1098], ["Ga", 0.8333, 0.6667, 0.1098], ["Ga", 0.8333, 0.1667, 0.1098], ["N", 0.1667, 0.6667, 0.1234], ["N", 0.3333, 1.0, 0.1234], ["N", 0.1667, 0.1667, 0.1234], ["N", 0.3333, 0.5, 0.1234], ["N", 0.5, 0.8333, 0.1234], ["N", 0.5, 0.3333, 0.1234], ["N", 0.6667, 0.6667, 0.1234], ["N", 0.8333, 1.0, 0.1234], ["N", 0.6667, 0.1667, 0.1234], ["N", 0.8333, 0.5, 0.1234], ["N", 0.0, 0.8333, 0.1234], ["N", 1.0, 0.3333, 0.1234], ["Ga", 0.1667, 0.6667, 0.1647], ["Ga", 0.3333, 1.0, 0.1647], ["Ga", 0.1667, 0.1667, 0.1647], ["Ga", 0.3333, 0.5, 0.1647], ["Ga", 0.5, 0.8333, 0.1647], ["Ga", 0.5, 0.3333, 0.1647], ["Ga", 0.6667, 0.6667, 0.1647], ["Ga", 0.8333, 1.0, 0.1647], ["Ga", 0.6667, 0.1667, 0.1647], ["Ga", 0.8333, 0.5, 0.1647], ["Ga", 0.0, 0.8333, 0.1647], ["Ga", 1.0, 0.3333, 0.1647], ["N", 0.0, 0.5, 0.1783], ["N", 0.1667, 0.8333, 0.1783], ["N", 0.0, 0.0, 0.1783], ["N", 0.1667, 0.3333, 0.1783], ["N", 0.3333, 0.6667, 0.1783], ["N", 0.3333, 0.1667, 0.1783], ["N", 0.5, 0.5, 0.1783], ["N", 0.6667, 0.8333, 0.1783], ["N", 0.5, 0.0, 0.1783], ["N", 0.6667, 0.3333, 0.1783], ["N", 0.8333, 0.6667, 0.1783], ["N", 0.8333, 0.1667, 0.1783], ["Ga", 0.0, 0.5, 0.2196], ["Ga", 0.1667, 0.8333, 0.2196], ["Ga", 0.0, 0.0, 0.2196], ["Ga", 0.1667, 0.3333, 0.2196], ["Ga", 0.3333, 0.6667, 0.2196], ["Ga", 0.3333, 0.1667, 0.2196], ["Ga", 0.5, 0.5, 0.2196], ["Ga", 0.6667, 0.8333, 0.2196], ["Ga", 0.5, 0.0, 0.2196], ["Ga", 0.6667, 0.3333, 0.2196], ["Ga", 0.8333, 0.6667, 0.2196], ["Ga", 0.8333, 0.1667, 0.2196], ["N", 0.1667, 0.6667, 0.2332], ["N", 0.3333, 1.0, 0.2332], ["N", 0.1667, 0.1667, 0.2332], ["N", 0.3333, 0.5, 0.2332], ["N", 0.5, 0.8333, 0.2332], ["N", 0.5, 0.3333, 0.2332], ["N", 0.6667, 0.6667, 0.2332], ["N", 0.8333, 1.0, 0.2332], ["N", 0.6667, 0.1667, 0.2332], ["N", 0.8333, 0.5, 0.2332], ["N", 0.0, 0.8333, 0.2332], ["N", 1.0, 0.3333, 0.2332], ["H", 0.3333, 1.0, 0.2547], ["H", 0.1667, 0.1667, 0.2547], ["H", 0.3333, 0.5, 0.2547], ["H", 0.5, 0.8333, 0.2547], ["H", 0.6667, 0.6667, 0.2547], ["H", 0.6667, 0.1667, 0.2547], ["H", 0.8333, 0.5, 0.2547], ["H", 0.0, 0.8333, 0.2547], ["H", 1.0, 0.3333, 0.2547], ["O", 0.0208, 0.5184, 0.63], ["Y", 0.5668, 0.7131, 0.9346], ["Y", 0.0861, 0.0462, 0.7902], ["O", 0.6162, 0.5085, 0.7861], ["Y", 0.2702, 0.0121, 0.9413], ["O", 0.4205, 0.0718, 0.7336], ["O", 0.1265, 0.3857, 0.8681], ["Hf", 0.7217, 0.3901, 0.7794], ["O", 0.8301, 0.7057, 0.7404], ["O", 0.9241, 0.0167, 0.7562], ["Y", 0.5223, 0.3466, 0.9333], ["O", 0.4964, 0.2681, 0.6839], ["O", 0.6982, 0.3608, 0.9592], ["O", 0.5768, 0.7163, 0.741], ["Y", 0.937, 0.5726, 0.7288], ["O", 0.1136, 0.2843, 0.8122], ["O", 0.0038, 0.5376, 0.6877], ["O", 0.1496, 0.3109, 0.6915], ["O", 0.3546, 0.0083, 0.8588], ["Hf", 0.6345, 0.447, 0.6515], ["Y", 0.0099, 0.6802, 0.6558], ["O", 0.0429, 0.399, 0.7421], ["N", 0.6277, 0.4436, 0.887], ["O", 0.0195, 0.4756, 0.9626], ["Y", 0.7582, 0.8058, 0.7713], ["O", 0.3027, 0.5318, 0.7847], ["Y", 0.0246, 0.4059, 0.7877], ["O", 0.435, 0.9804, 0.9655], ["O", 0.5914, 0.8932, 0.9029], ["Y", 0.0115, 0.3787, 0.6624], ["O", 0.1437, 0.0744, 0.8396], ["Y", 0.4185, 0.7758, 0.7932], ["N", 0.3851, 0.4106, 0.7388], ["N", 0.1949, 0.8801, 0.7972], ["Y", 0.36, 0.0616, 0.6593], ["O", 0.1461, 0.8042, 0.9633], ["Y", 0.1294, 0.9033, 0.8645], ["O", 0.5248, 0.522, 0.9588], ["O", 0.8123, 0.2286, 0.6862], ["Y", 0.2744, 0.5031, 0.8341], ["O", 0.1846, 0.3593, 0.6353], ["O", 0.9181, 0.8227, 0.8017], ["N", 0.703, 0.3935, 0.7374], ["Y", 0.0875, 0.1279, 0.657], ["O", 0.8011, 0.2613, 0.7874], ["Hf", 0.4037, 0.4144, 0.7828], ["O", 0.9014, 0.0015, 0.6898], ["Y", 0.5164, 0.8501, 0.719], ["N", 0.9182, 0.5455, 0.7806], ["Y", 0.6328, 0.4967, 0.8391], ["Y", 0.1646, 0.6604, 0.9367], ["Y", 0.627, 0.1968, 0.713], ["O", 0.6347, 0.8572, 0.7984], ["O", 0.1154, 0.7836, 0.7297], ["O", 0.6665, 0.2978, 0.6332], ["Y", 0.6994, 0.0683, 0.8107], ["O", 0.8955, 0.1859, 0.6311], ["O", 0.6892, 0.0533, 0.7322], ["Hf", 0.9524, 0.95, 0.9241], ["O", 0.9594, 0.0872, 0.8944], ["O", 0.0407, 0.0171, 0.9619], ["Y", 0.266, 0.5264, 0.7311], ["O", 0.2216, 0.7014, 0.8908], ["O", 0.4862, 0.0112, 0.6287], ["N", 0.0856, 0.8962, 0.909], ["N", 0.7781, 0.7671, 0.9217], ["O", 0.9608, 0.9427, 0.632], ["Y", 0.042, 0.5341, 0.8684], ["Y", 0.9964, 0.8988, 0.7181], ["O", 0.4045, 0.7236, 0.8388], ["Y", 0.3875, 0.0945, 0.8159], ["O", 0.2818, 0.1542, 0.6317], ["O", 0.4847, 0.0006, 0.7934], ["O", 0.5014, 0.974, 0.6815], ["Y", 0.6184, 0.5486, 0.7261], ["O", 0.347, 0.211, 0.9627], ["Hf", 0.0091, 0.7055, 0.8089], ["O", 0.1902, 0.0515, 0.6873], ["Hf", 0.851, 0.3522, 0.937], ["O", 0.1699, 0.0313, 0.7486], ["Hf", 0.0579, 0.1902, 0.8516], ["N", 0.7979, 0.6195, 0.6345], ["O", 0.9086, 0.7398, 0.6866], ["Y", 0.7802, 0.7955, 0.6593], ["N", 0.7694, 0.2186, 0.9025], ["Y", 0.5815, 0.2155, 0.8763], ["O", 0.3436, 0.6637, 0.9576], ["O", 0.2132, 0.8328, 0.6355], ["Hf", 0.265, 0.9081, 0.7549], ["Y", 0.3228, 0.1971, 0.7215], ["O", 0.4867, 0.4603, 0.6309], ["O", 0.1053, 0.5651, 0.8235], ["Y", 0.4074, 0.794, 0.6506], ["Y", 0.604, 0.0413, 0.9377], ["O", 0.9525, 0.5297, 0.9126], ["O", 0.6502, 0.8818, 0.9629], ["N", 0.862, 0.0915, 0.842], ["N", 0.4697, 0.1316, 0.9162], ["Y", 0.6911, 0.0903, 0.6497], ["O", 0.325, 0.2127, 0.7882], ["N", 0.6259, 0.8498, 0.6368], ["O", 0.6111, 0.0478, 0.8547], ["N", 0.9457, 0.6727, 0.8531], ["Y", 0.9076, 0.1563, 0.7219], ["Y", 0.838, 0.6368, 0.8976], ["Y", 0.4207, 0.858, 0.8713], ["O", 0.6013, 0.5661, 0.6808], ["O", 0.3409, 0.7676, 0.749], ["O", 0.814, 0.1838, 0.961], ["Y", 0.3598, 0.4621, 0.6688], ["Hf", 0.7683, 0.0593, 0.8804], ["O", 0.4282, 0.4449, 0.8284], ["O", 0.6036, 0.298, 0.8261], ["N", 0.3644, 0.6465, 0.6873]]}, "structure_after_r2scan": {"lattice_angstrom": [[9.567, 5.524, 0.0], [-9.567, 5.524, 0.0], [0.0, 0.0, 47.299]], "sites_fractional": [["Ga", 0.0005, 0.4977, 0.5914], ["Ga", 0.1816, 0.8364, 0.5951], ["Ga", 0.9945, 0.9874, 0.5941], ["Ga", 0.1687, 0.3346, 0.596], ["Ga", 0.3333, 0.6633, 0.5834], ["Ga", 0.3292, 0.1669, 0.5929], ["Ga", 0.5046, 0.4976, 0.5939], ["Ga", 0.6653, 0.8326, 0.5982], ["Ga", 0.5049, 0.0046, 0.591], ["Ga", 0.6661, 0.3259, 0.5932], ["Ga", 0.8315, 0.6576, 0.5964], ["Ga", 0.8476, 0.1699, 0.5916], ["N", 0.1686, 0.6677, 0.5781], ["N", 0.3368, 0.0033, 0.5792], ["N", 0.1595, 0.1638, 0.5805], ["N", 0.337, 0.4967, 0.5799], ["N", 0.5012, 0.8328, 0.5794], ["N", 0.4996, 0.3305, 0.5794], ["N", 0.6687, 0.6679, 0.5813], ["N", 0.8311, 0.9934, 0.58], ["N", 0.6759, 0.1667, 0.5788], ["N", 0.8314, 0.4943, 0.5795], ["N", 0.0055, 0.8245, 0.5814], ["N", 0.0097, 0.3373, 0.5784], ["Ga", 0.1644, 0.6675, 0.5371], ["Ga", 0.3326, 0.0003, 0.5384], ["Ga", 0.1646, 0.1659, 0.5392], ["Ga", 0.3335, 0.496, 0.5377], ["Ga", 0.5035, 0.8358, 0.5377], ["Ga", 0.5003, 0.3326, 0.5385], ["Ga", 0.6677, 0.6678, 0.5398], ["Ga", 0.8329, 0.9985, 0.5391], ["Ga", 0.669, 0.168, 0.5381], ["Ga", 0.8323, 0.4997, 0.5387], ["Ga", 0.0003, 0.8314, 0.5397], ["Ga", 0.0017, 0.3338, 0.538], ["N", 0.0, 0.5, 0.5248], ["N", 0.1667, 0.8333, 0.5248], ["N", 0.0, 0.0, 0.5248], ["N", 0.1667, 0.3333, 0.5248], ["N", 0.3333, 0.6667, 0.5248], ["N", 0.3333, 0.1667, 0.5248], ["N", 0.5, 0.5, 0.5248], ["N", 0.6667, 0.8333, 0.5248], ["N", 0.5, 0.0, 0.5248], ["N", 0.6667, 0.3333, 0.5248], ["N", 0.8333, 0.6667, 0.5248], ["N", 0.8333, 0.1667, 0.5248], ["Ga", 0.0, 0.5, 0.4834], ["Ga", 0.1667, 0.8333, 0.4834], ["Ga", 0.0, 0.0, 0.4834], ["Ga", 0.1667, 0.3333, 0.4834], ["Ga", 0.3333, 0.6667, 0.4834], ["Ga", 0.3333, 0.1667, 0.4834], ["Ga", 0.5, 0.5, 0.4834], ["Ga", 0.6667, 0.8333, 0.4834], ["Ga", 0.5, 0.0, 0.4834], ["Ga", 0.6667, 0.3333, 0.4834], ["Ga", 0.8333, 0.6667, 0.4834], ["Ga", 0.8333, 0.1667, 0.4834], ["N", 0.1667, 0.6667, 0.4698], ["N", 0.3333, 1.0, 0.4698], ["N", 0.1667, 0.1667, 0.4698], ["N", 0.3333, 0.5, 0.4698], ["N", 0.5, 0.8333, 0.4698], ["N", 0.5, 0.3333, 0.4698], ["N", 0.6667, 0.6667, 0.4698], ["N", 0.8333, 1.0, 0.4698], ["N", 0.6667, 0.1667, 0.4698], ["N", 0.8333, 0.5, 0.4698], ["N", 0.0, 0.8333, 0.4698], ["N", 1.0, 0.3333, 0.4698], ["Ga", 0.1667, 0.6667, 0.4285], ["Ga", 0.3333, 1.0, 0.4285], ["Ga", 0.1667, 0.1667, 0.4285], ["Ga", 0.3333, 0.5, 0.4285], ["Ga", 0.5, 0.8333, 0.4285], ["Ga", 0.5, 0.3333, 0.4285], ["Ga", 0.6667, 0.6667, 0.4285], ["Ga", 0.8333, 1.0, 0.4285], ["Ga", 0.6667, 0.1667, 0.4285], ["Ga", 0.8333, 0.5, 0.4285], ["Ga", 0.0, 0.8333, 0.4285], ["Ga", 1.0, 0.3333, 0.4285], ["N", 0.0, 0.5, 0.4149], ["N", 0.1667, 0.8333, 0.4149], ["N", 0.0, 0.0, 0.4149], ["N", 0.1667, 0.3333, 0.4149], ["N", 0.3333, 0.6667, 0.4149], ["N", 0.3333, 0.1667, 0.4149], ["N", 0.5, 0.5, 0.4149], ["N", 0.6667, 0.8333, 0.4149], ["N", 0.5, 0.0, 0.4149], ["N", 0.6667, 0.3333, 0.4149], ["N", 0.8333, 0.6667, 0.4149], ["N", 0.8333, 0.1667, 0.4149], ["Ga", 0.0, 0.5, 0.3736], ["Ga", 0.1667, 0.8333, 0.3736], ["Ga", 0.0, 0.0, 0.3736], ["Ga", 0.1667, 0.3333, 0.3736], ["Ga", 0.3333, 0.6667, 0.3736], ["Ga", 0.3333, 0.1667, 0.3736], ["Ga", 0.5, 0.5, 0.3736], ["Ga", 0.6667, 0.8333, 0.3736], ["Ga", 0.5, 0.0, 0.3736], ["Ga", 0.6667, 0.3333, 0.3736], ["Ga", 0.8333, 0.6667, 0.3736], ["Ga", 0.8333, 0.1667, 0.3736], ["N", 0.1667, 0.6667, 0.36], ["N", 0.3333, 1.0, 0.36], ["N", 0.1667, 0.1667, 0.36], ["N", 0.3333, 0.5, 0.36], ["N", 0.5, 0.8333, 0.36], ["N", 0.5, 0.3333, 0.36], ["N", 0.6667, 0.6667, 0.36], ["N", 0.8333, 1.0, 0.36], ["N", 0.6667, 0.1667, 0.36], ["N", 0.8333, 0.5, 0.36], ["N", 0.0, 0.8333, 0.36], ["N", 1.0, 0.3333, 0.36], ["H", 0.3333, 1.0, 0.3385], ["H", 0.1667, 0.1667, 0.3385], ["H", 0.3333, 0.5, 0.3385], ["H", 0.5, 0.8333, 0.3385], ["H", 0.6667, 0.6667, 0.3385], ["H", 0.6667, 0.1667, 0.3385], ["H", 0.8333, 0.5, 0.3385], ["H", 0.0, 0.8333, 0.3385], ["H", 1.0, 0.3333, 0.3385], ["Ga", 0.005, 0.5011, 1.0], ["Ga", 0.164, 0.8298, 0.0003], ["Ga", 0.0001, 0.0023, 0.9982], ["Ga", 0.1653, 0.3346, 0.0063], ["Ga", 0.3346, 0.6709, 0.9955], ["Ga", 0.3333, 0.1743, 0.0003], ["Ga", 0.4996, 0.5021, 0.997], ["Ga", 0.6636, 0.8438, 0.9994], ["Ga", 0.4841, 0.9951, 0.0019], ["Ga", 0.666, 0.3345, 0.9992], ["Ga", 0.832, 0.6694, 0.0057], ["Ga", 0.8273, 0.1653, 0.9992], ["N", 0.1691, 0.6654, 0.0135], ["N", 0.3213, 0.0029, 0.0151], ["N", 0.1637, 0.1677, 0.0143], ["N", 0.3341, 0.5029, 0.0122], ["N", 0.4936, 0.8318, 0.0142], ["N", 0.504, 0.3403, 0.0132], ["N", 0.6647, 0.6719, 0.0124], ["N", 0.8351, 0.0038, 0.013], ["N", 0.6599, 0.1659, 0.0133], ["N", 0.8353, 0.5017, 0.0128], ["N", 0.9982, 0.8355, 0.0138], ["N", 0.9958, 0.3309, 0.0141], ["Ga", 0.1684, 0.6669, 0.0544], ["Ga", 0.3317, 0.0004, 0.0553], ["Ga", 0.1663, 0.1652, 0.0554], ["Ga", 0.3353, 0.5029, 0.0544], ["Ga", 0.4983, 0.8324, 0.0547], ["Ga", 0.5008, 0.3344, 0.0543], ["Ga", 0.6648, 0.6676, 0.0547], ["Ga", 0.8338, 0.0006, 0.0542], ["Ga", 0.6654, 0.1662, 0.0545], ["Ga", 0.8336, 0.4989, 0.0551], ["Ga", 0.0016, 0.8353, 0.0552], ["Ga", 0.9981, 0.3324, 0.0555], ["N", 0.0, 0.5, 0.0684], ["N", 0.1667, 0.8333, 0.0684], ["N", 0.0, 0.0, 0.0684], ["N", 0.1667, 0.3333, 0.0684], ["N", 0.3333, 0.6667, 0.0684], ["N", 0.3333, 0.1667, 0.0684], ["N", 0.5, 0.5, 0.0684], ["N", 0.6667, 0.8333, 0.0684], ["N", 0.5, 0.0, 0.0684], ["N", 0.6667, 0.3333, 0.0684], ["N", 0.8333, 0.6667, 0.0684], ["N", 0.8333, 0.1667, 0.0684], ["Ga", 0.0, 0.5, 0.1098], ["Ga", 0.1667, 0.8333, 0.1098], ["Ga", 0.0, 0.0, 0.1098], ["Ga", 0.1667, 0.3333, 0.1098], ["Ga", 0.3333, 0.6667, 0.1098], ["Ga", 0.3333, 0.1667, 0.1098], ["Ga", 0.5, 0.5, 0.1098], ["Ga", 0.6667, 0.8333, 0.1098], ["Ga", 0.5, 0.0, 0.1098], ["Ga", 0.6667, 0.3333, 0.1098], ["Ga", 0.8333, 0.6667, 0.1098], ["Ga", 0.8333, 0.1667, 0.1098], ["N", 0.1667, 0.6667, 0.1234], ["N", 0.3333, 1.0, 0.1234], ["N", 0.1667, 0.1667, 0.1234], ["N", 0.3333, 0.5, 0.1234], ["N", 0.5, 0.8333, 0.1234], ["N", 0.5, 0.3333, 0.1234], ["N", 0.6667, 0.6667, 0.1234], ["N", 0.8333, 1.0, 0.1234], ["N", 0.6667, 0.1667, 0.1234], ["N", 0.8333, 0.5, 0.1234], ["N", 0.0, 0.8333, 0.1234], ["N", 1.0, 0.3333, 0.1234], ["Ga", 0.1667, 0.6667, 0.1647], ["Ga", 0.3333, 1.0, 0.1647], ["Ga", 0.1667, 0.1667, 0.1647], ["Ga", 0.3333, 0.5, 0.1647], ["Ga", 0.5, 0.8333, 0.1647], ["Ga", 0.5, 0.3333, 0.1647], ["Ga", 0.6667, 0.6667, 0.1647], ["Ga", 0.8333, 1.0, 0.1647], ["Ga", 0.6667, 0.1667, 0.1647], ["Ga", 0.8333, 0.5, 0.1647], ["Ga", 0.0, 0.8333, 0.1647], ["Ga", 1.0, 0.3333, 0.1647], ["N", 0.0, 0.5, 0.1783], ["N", 0.1667, 0.8333, 0.1783], ["N", 0.0, 0.0, 0.1783], ["N", 0.1667, 0.3333, 0.1783], ["N", 0.3333, 0.6667, 0.1783], ["N", 0.3333, 0.1667, 0.1783], ["N", 0.5, 0.5, 0.1783], ["N", 0.6667, 0.8333, 0.1783], ["N", 0.5, 0.0, 0.1783], ["N", 0.6667, 0.3333, 0.1783], ["N", 0.8333, 0.6667, 0.1783], ["N", 0.8333, 0.1667, 0.1783], ["Ga", 0.0, 0.5, 0.2196], ["Ga", 0.1667, 0.8333, 0.2196], ["Ga", 0.0, 0.0, 0.2196], ["Ga", 0.1667, 0.3333, 0.2196], ["Ga", 0.3333, 0.6667, 0.2196], ["Ga", 0.3333, 0.1667, 0.2196], ["Ga", 0.5, 0.5, 0.2196], ["Ga", 0.6667, 0.8333, 0.2196], ["Ga", 0.5, 0.0, 0.2196], ["Ga", 0.6667, 0.3333, 0.2196], ["Ga", 0.8333, 0.6667, 0.2196], ["Ga", 0.8333, 0.1667, 0.2196], ["N", 0.1667, 0.6667, 0.2332], ["N", 0.3333, 1.0, 0.2332], ["N", 0.1667, 0.1667, 0.2332], ["N", 0.3333, 0.5, 0.2332], ["N", 0.5, 0.8333, 0.2332], ["N", 0.5, 0.3333, 0.2332], ["N", 0.6667, 0.6667, 0.2332], ["N", 0.8333, 1.0, 0.2332], ["N", 0.6667, 0.1667, 0.2332], ["N", 0.8333, 0.5, 0.2332], ["N", 0.0, 0.8333, 0.2332], ["N", 1.0, 0.3333, 0.2332], ["H", 0.3333, 1.0, 0.2547], ["H", 0.1667, 0.1667, 0.2547], ["H", 0.3333, 0.5, 0.2547], ["H", 0.5, 0.8333, 0.2547], ["H", 0.6667, 0.6667, 0.2547], ["H", 0.6667, 0.1667, 0.2547], ["H", 0.8333, 0.5, 0.2547], ["H", 0.0, 0.8333, 0.2547], ["H", 1.0, 0.3333, 0.2547], ["O", 0.0302, 0.5177, 0.6289], ["Y", 0.5591, 0.7101, 0.9337], ["Y", 0.1023, 0.0544, 0.7905], ["O", 0.6145, 0.4953, 0.7859], ["Y", 0.2587, 0.0071, 0.9407], ["O", 0.4479, 0.0455, 0.7337], ["O", 0.1468, 0.3845, 0.8697], ["Hf", 0.7273, 0.3942, 0.7771], ["O", 0.832, 0.7358, 0.7365], ["O", 0.9793, 0.0523, 0.7517], ["Y", 0.511, 0.3432, 0.9329], ["O", 0.5328, 0.2708, 0.6852], ["O", 0.6885, 0.3597, 0.9594], ["O", 0.5606, 0.7212, 0.7486], ["Y", 0.9381, 0.5932, 0.7259], ["O", 0.123, 0.2773, 0.8112], ["O", 0.0027, 0.5324, 0.6871], ["O", 0.15, 0.3123, 0.6898], ["O", 0.3392, 0.9958, 0.8607], ["Hf", 0.6427, 0.4529, 0.654], ["Y", 0.0278, 0.6813, 0.6549], ["O", 0.0577, 0.3901, 0.7432], ["N", 0.6207, 0.4295, 0.887], ["O", 0.0139, 0.4744, 0.9619], ["Y", 0.7796, 0.8701, 0.7633], ["O", 0.3094, 0.529, 0.7857], ["Y", 0.0222, 0.3972, 0.7883], ["O", 0.4255, 0.9747, 0.9657], ["O", 0.5741, 0.886, 0.9036], ["Y", 0.0166, 0.3758, 0.6614], ["O", 0.1149, 0.0577, 0.8399], ["Y", 0.4623, 0.7716, 0.791], ["N", 0.3879, 0.4028, 0.7401], ["N", 0.183, 0.8826, 0.8006], ["Y", 0.4083, 0.0906, 0.6579], ["O", 0.1393, 0.7982, 0.9627], ["Y", 0.1123, 0.8897, 0.8629], ["O", 0.5163, 0.5193, 0.9588], ["O", 0.8263, 0.2254, 0.6863], ["Y", 0.2824, 0.5099, 0.8347], ["O", 0.1929, 0.3573, 0.635], ["O", 0.912, 0.8339, 0.7949], ["N", 0.7023, 0.399, 0.7356], ["Y", 0.1149, 0.1324, 0.6574], ["O", 0.7964, 0.2559, 0.7806], ["Hf", 0.4028, 0.4051, 0.7849], ["O", 0.9293, 0.0096, 0.6878], ["Y", 0.505, 0.8572, 0.7208], ["N", 0.9219, 0.5482, 0.7782], ["Y", 0.6406, 0.4839, 0.8388], ["Y", 0.1537, 0.6553, 0.934], ["Y", 0.6578, 0.1959, 0.7155], ["O", 0.681, 0.9076, 0.7986], ["O", 0.124, 0.7861, 0.734], ["O", 0.6368, 0.2947, 0.6318], ["Y", 0.693, 0.096, 0.8123], ["O", 0.8948, 0.1931, 0.6296], ["O", 0.7171, 0.0303, 0.7305], ["Hf", 0.9387, 0.9367, 0.9222], ["O", 0.9403, 0.0601, 0.8891], ["O", 0.026, 0.0084, 0.9604], ["Y", 0.2764, 0.5308, 0.7353], ["O", 0.2052, 0.6767, 0.8875], ["O", 0.5172, 0.0116, 0.6293], ["N", 0.0686, 0.8762, 0.9081], ["N", 0.7657, 0.7548, 0.9201], ["O", 0.9717, 0.951, 0.6323], ["Y", 0.0179, 0.4982, 0.8663], ["Y", 0.0376, 0.9222, 0.7182], ["O", 0.4213, 0.729, 0.8365], ["Y", 0.3851, 0.0782, 0.8181], ["O", 0.2962, 0.1518, 0.6309], ["O", 0.469, 0.9801, 0.7918], ["O", 0.517, 0.9743, 0.6815], ["Y", 0.6195, 0.5616, 0.7311], ["O", 0.3348, 0.2058, 0.9626], ["Hf", 0.9872, 0.712, 0.8059], ["O", 0.2321, 0.0745, 0.6882], ["Hf", 0.8401, 0.3493, 0.9375], ["O", 0.2093, 0.0406, 0.7496], ["Hf", 0.0537, 0.1974, 0.8512], ["N", 0.8107, 0.6232, 0.6359], ["O", 0.9481, 0.7541, 0.6874], ["Y", 0.8017, 0.7989, 0.6624], ["N", 0.7567, 0.2097, 0.9042], ["Y", 0.5671, 0.2038, 0.8777], ["O", 0.3338, 0.6607, 0.9567], ["O", 0.2317, 0.8289, 0.6335], ["Hf", 0.2793, 0.9043, 0.7601], ["Y", 0.3704, 0.2006, 0.724], ["O", 0.4958, 0.4678, 0.633], ["O", 0.0994, 0.5419, 0.8247], ["Y", 0.4173, 0.7948, 0.6516], ["Y", 0.5953, 0.0349, 0.9379], ["O", 0.9425, 0.5183, 0.9115], ["O", 0.6468, 0.8778, 0.9625], ["N", 0.87, 0.1833, 0.8448], ["N", 0.4591, 0.1284, 0.9174], ["Y", 0.7119, 0.0623, 0.6532], ["O", 0.338, 0.2078, 0.7913], ["N", 0.6376, 0.8362, 0.638], ["O", 0.595, 0.0331, 0.8551], ["N", 0.9159, 0.6551, 0.8495], ["Y", 0.9487, 0.1774, 0.72], ["Y", 0.8288, 0.6261, 0.8965], ["Y", 0.4081, 0.8424, 0.8707], ["O", 0.6118, 0.5672, 0.6844], ["O", 0.3347, 0.7538, 0.7523], ["O", 0.8078, 0.1821, 0.9613], ["Y", 0.3668, 0.4681, 0.6716], ["Hf", 0.7629, 0.0678, 0.8792], ["O", 0.4408, 0.4534, 0.8287], ["O", 0.6082, 0.2787, 0.8256], ["N", 0.3743, 0.6536, 0.6892]]}, "definitions": "The barrier for holes is the channel's valence edge less the insulator's, and that for electrons is the insulator's conduction edge less the channel's. By our own rule, the glass's valence edge passes over one filled level for every 20 anions, which in oxides usually puts it 0.2 to 0.7 eV under the highest, and with nitrogen can put it further. Its conduction edge passes over up to as many empty levels that are spread over fewer than ten atoms.", "run_times": ["r²SCAN and HSE06 on the channel's crystal (4 atoms): 11 s on 16 vCPUs (Intel Xeon).", "melt, quench and vibrations of the glass with PET-MAD, 6 runs (98 atoms): 1,075 to 2,296 s each on 4 vCPUs (AMD EPYC, Intel Xeon).", "r²SCAN relaxation of the glass in the DFT code, 6 runs (98 atoms): 139 to 633 s each on 16 vCPUs (Intel Xeon).", "levels of the glass in the DFT code, once with HSE06 and twice with dielectric-dependent PBE0, 6 runs (98 atoms): 383 to 895 s each on 16 vCPUs (Intel Xeon).", "melt and quench of the insulator on the channel with PET-MAD, 10 runs (282 atoms): 648 to 1,760 s each on 16 vCPUs (AMD EPYC, Intel Xeon).", "r²SCAN relaxation of the stack in the DFT code, 10 runs (372 atoms): 588 to 2,062 s each on 16 vCPUs (Intel Xeon)."]}